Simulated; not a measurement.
{"formula": "IrGe2", "space_group": "C2/m", "property": "orbital make-up of the electronic states", "method": {"name": "r²SCAN, with Löwdin's projections of the states", "program": "our DFT code", "known_error": "In our tests on 61 crystals, our DFT code and VASP agreed within 0.05 eV on a centre and 1 point on a share nine times in ten, but another choice of orbitals often changes a share by 10 to 60% of itself, and typically moves a centre by 0.1 eV, or by 0.3 for an early metal's d and 0.7 for a metal's p."}, "notes": ["Our DFT code projects the states on free atoms' orbitals, made orthogonal by Löwdin's method, and our own script averages over energy, so counts and shares are approximate.", "A shell's centre is the mean energy of the middle 80% of its filled states, over all its element's atoms, and its marks are the means around their 10% and 90% points. Its count includes its share of the bonds, so a formally empty shell has one too.", "Energies are from the Fermi level, and states are counted down to −12 eV, or −17 for Ge 4s and Ge 4p. A shell may have gaps between its marks, so its centre is a mean and needn't be a level. Weight in a distant band can pull a mark far out, and the centre too.", "Densities of states are of both spins, and are converged to about 5%, except beside narrow peaks and in dips. Those at the Fermi level are averaged over about 0.1 eV, so beside a steep edge they take in its tail.", "The rest of the states lies in shells that aren't named, such as most elements' outer s, or in no orbital, as between the atoms. Most metals' empty p shells aren't projected on, so their neighbours' counts and shares take in part of that weight.", "These states are calculated without spin–orbit coupling, which would split Ir 5d."], "values": {"filled_shells": {"Ir 5d": {"electrons_per_atom": 8.0, "centre_eV": -3.51, "lower_mark_eV": -6.4, "upper_mark_eV": -1.4}, "Ge 4s": {"electrons_per_atom": 1.4, "centre_eV": -8.92, "lower_mark_eV": -12.0, "upper_mark_eV": -3.0}, "Ge 4p": {"electrons_per_atom": 2.6, "centre_eV": -4.35, "lower_mark_eV": -9.6, "upper_mark_eV": -1.1}}, "states_at_the_fermi_level_per_eV_per_atom": 0.32, "mean_states_per_eV_per_atom_in_ranges_from_the_fermi_level": {"−1.5 to 0 eV": 0.41, "−0.3 to 0 eV": 0.34, "0 to 0.3 eV": 0.23, "0 to 1.5 eV": 0.25}, "shares_at_the_fermi_level_percent": {"Ge 4p": 45, "Ir 5d": 41, "Ge 4s": 9, "the rest": 5}, "states_at_the_fermi_level_per_eV_per_atom_of_its_element": {"Ir 5d": 0.4, "Ge 4s": 0.042, "Ge 4p": 0.22}}, "structure": {"cell": {"a": 8.584, "b": 3.571, "c": 7.456, "beta": 120.45}, "sites": [["Ir", "4i", 0.1552, 0, 0.2022], ["Ge", "4i", 0.1569, 0, 0.5479], ["Ge", "4i", 0.4062, 0, 0.1104]], "relaxed_in": "r²SCAN", "starting_structure": "a calculated one from the Alexandria database"}, "ground_state": {"method": "r²SCAN", "program": "our DFT code", "energy_above_hull_meV_per_atom": 39, "magnetic_order": "none"}, "notes_on_the_results": {"notes": ["Within 1.5 eV of the Fermi level the density of states, per eV and atom and averaged over about 0.1 eV, is highest (0.49) at −1.30 eV. Within 1.5 eV of the Fermi level it is lowest (0.19) at +0.30 eV."]}, "run_times": {"this_property": ["Our DFT code, r²SCAN single point with density of states (6 atoms, 11×11×11 k-mesh, 20×20×20 k-mesh for the density of states): 75 s on 16 vCPUs (Intel Xeon)."]}}